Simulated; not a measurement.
{"formula": "LaRhZn2", "space_group": "Pmmn", "property": "orbital make-up of the electronic states", "method": {"name": "r²SCAN, with Löwdin's projections of the states", "program": "our DFT code", "known_error": "In our tests on 61 crystals, our DFT code and VASP agreed within 0.05 eV on a centre and 1 point on a share nine times in ten, but another choice of orbitals often changes a share by 10 to 60% of itself, and typically moves a centre by 0.1 eV, or by 0.3 for an early metal's d and 0.7 for a metal's p."}, "notes": ["Our DFT code projects the states on free atoms' orbitals, made orthogonal by Löwdin's method, and our own script averages over energy, so counts and shares are approximate.", "A shell's centre is the mean energy of the middle 80% of its filled states, over all its element's atoms, and its marks are the means around their 10% and 90% points. Its count includes its share of the bonds, so a formally empty shell has one too.", "In our tests against measurement (in arXiv:1505.05245 and arXiv:2007.11150), r²SCAN put the d states of Zn and Cd 1.6 to 3.2 eV too high.", "Energies are from the Fermi level, and states are counted down to −12 eV, or −17 for La 5d and Zn 3d. A shell may have gaps between its marks, so its centre is a mean and needn't be a level. Weight in a distant band can pull a mark far out, and the centre too.", "Densities of states are of both spins, and are converged to about 5%, except beside narrow peaks and in dips. Those at the Fermi level are averaged over about 0.1 eV, so beside a steep edge they take in its tail.", "The rest of the states lies in shells that aren't named, such as most elements' outer s, or in no orbital, as between the atoms. Most metals' empty p shells aren't projected on, so their neighbours' counts and shares take in part of that weight.", "The d shell of La is wide enough to take in part of the neighbours' states, so its weight in the filled states and at the Fermi level can be too high.", "The f shell of La is empty in the free atom, so its count is mixed in from other states, and its weight in the filled states and at the Fermi level depends much on the projection."], "caution": "The crystal's structure or ground state is in some doubt; see the notes after the results.", "structure": {"origin_choice": 2, "cell": {"a": 4.586, "b": 5.25, "c": 6.435}, "sites": [["La", "2a", 0.25, 0.25, 0.0995], ["Rh", "2b", 0.25, 0.75, 0.2779], ["Zn", "4e", 0.25, 0.0085, 0.621]], "relaxed_in": "r²SCAN", "starting_structure": "a calculated one from the Alexandria database"}, "values": {"filled_shells": {"La 5d": {"electrons_per_atom": 2.5, "centre_eV": -2.21, "lower_mark_eV": -5.4, "upper_mark_eV": -0.4}, "La 4f": {"electrons_per_atom": 0.2, "centre_eV": -1.73, "lower_mark_eV": -3.9, "upper_mark_eV": -0.3}, "Rh 4d": {"electrons_per_atom": 8.6, "centre_eV": -2.49, "lower_mark_eV": -3.9, "upper_mark_eV": -1.4}, "Zn 3d": {"electrons_per_atom": 10.0, "centre_eV": -7.45, "lower_mark_eV": -7.8, "upper_mark_eV": -7.0}}, "states_at_the_fermi_level_per_eV_per_atom": 0.41, "mean_states_per_eV_per_atom_in_ranges_from_the_fermi_level": {"−1.5 to 0 eV": 0.5, "−0.3 to 0 eV": 0.42, "0 to 0.3 eV": 0.5, "0 to 1.5 eV": 0.58}, "shares_at_the_fermi_level_percent": {"La 5d": 42, "Rh 4d": 18, "La 4f": 5, "Zn 3d": 1, "the rest": 34}, "states_at_the_fermi_level_per_eV_per_atom_of_its_element": {"La 5d": 0.68, "La 4f": 0.082, "Rh 4d": 0.3, "Zn 3d": 0.008}}, "ground_state": {"method": "r²SCAN", "program": "our DFT code", "energy_above_hull_meV_per_atom": 90, "magnetic_order": "none"}, "notes_on_the_results": {"notes": ["Within 1.5 eV of the Fermi level the density of states, per eV and atom and averaged over about 0.1 eV, is highest (0.77) at the upper end of that range. Within 1.5 eV of the Fermi level it is lowest (0.36) at −0.10 eV.", "The remaining notes are on the crystal's structure and ground state.", "The crystal lies 90 meV per atom above another structure of this formula, one from our own calculations in space group Pnma."]}, "run_times": {"this_property": ["Our DFT code, r²SCAN single point with density of states (8 atoms, 336 k-points, 1,820-point k-mesh for the density of states): 27 s on 16 vCPUs (Intel Xeon)."]}}